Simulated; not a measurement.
{"property": "formation energy and charge levels of a defect in a 2D semiconductor or insulator", "host": "monolayer MoS₂ (2H)", "formula": "MoS2", "defect": "Cr on a site of Mo beside a vacancy on a site of S", "symbol": "Cr_Mo–v_S", "series": ["Atoms on a site of Mo, beside a vacancy on a site of S, in monolayer MoS₂, with what is put in changing", "Monolayers with Cr on the site of a cation beside a vacancy on the site of an anion, with the host changing"], "method": "Plane-wave PAW DFT in our DFT code, on a free-standing monolayer that repeats only in its plane, with no symmetry and no vibrations. r²SCAN+rVV10 made 78 rough relaxations in a cell of 48 sites at one k-point, from different sites, remade bonds, random moves and net spins, and from the lowest neutral shapes among 120 relaxations in the learned potential PET-MAD and in another. r²SCAN+rVV10 relaxed the lowest few at each charge in the main cell of 108 sites at Γ, and HSE06, which has no dispersion here, relaxed the lowest few of those, and each charge's shape at the next. r²SCAN+rVV10 also tried HSE06's lowest. rev-vdW-DF2 relaxed only r²SCAN+rVV10's lowest, or failing that HSE06's. Each of these three functionals has its own lattice, which is held. Forces were brought under 0.025 eV/Å. The charges from −2 to +2 were tried. The screened hybrid is a single point on HSE06's structure. It is r²SCAN with a share of exact exchange that follows the sheet's calculated screening, from 6% at short range to 100% at long range. Spin–orbit coupling is only in the values that name it, which are single points with any moment along the normal. Each listed charge's lowest state in the main cell was tested by our DFT code's search for lower electronic states. A charged cell is corrected to a lone defect by our own form of the dielectric-slab correction (after Komsa and others, Phys. Rev. X 4, 031044), with r²SCAN+rVV10's static polarisabilities and the far atoms' potentials.", "lab_check_and_known_error": "This kind missed its lab check for levels, sites and ionisation energies, and passed it for the type of doping. The levels were measured by tunnelling in Mo and W dichalcogenides on substrates, while these sheets are free, and are themselves uncertain by 0.1 to 0.35 eV. With spin–orbit shifts added, HSE06's one-electron levels missed 21 measured depths by 0.30 eV on average (14% of the gap, against a mark of 10%), mostly by being shallower, and ordered 87% of clearly different pairs rightly. Its charge transition levels missed 12 by 0.29 eV (15%), the screened hybrid's by 0.27 (14%), and both ordered only 55% rightly. HSE06 had the measured type of doping in 24 of 26 cases, and the site, shape or spin in 10 of 14, some of them measured on thicker crystals, and two hosts' ionisation energies missed by 3% on average. Before doubtful measurements were set aside those were 25 of 29, 10 of 15 and, for three hosts, 6%. No formation energy was checked against a measurement. In r²SCAN+rVV10, and mostly in Mo and W dichalcogenides, a cell about twice as large moved formation energies and levels by 0.02 eV on average (under 1% of the mean energy or gap), though a shallow carrier's can move by 0.2. In that functional VASP repeated 49 formation energies to 0.02 eV on average (0.7% of their mean size), and 99 levels to under 0.01 eV (0.3% of the gap). In 59 cases from across this kind, a search with three times the starts found an HSE06 state that was over 0.1 eV lower (4% of a typical gap) at 10 of 195 charges, by up to 0.85 eV, though at none in a Mo or W dichalcogenide.", "definitions": "A defect counts as named while its guests stay near their sites and no other atom leaves its own by most of a bond. Other defects of the same atoms, such as swaps, weren't searched in full. Charge transition levels are thermodynamic, between the lowest shapes and spins found at each charge, and include the weakly screened energy of charging a sheet in vacuum. Of the band gaps, only the screened hybrid's and G₀W₀'s have that energy too, so a level just beyond another method's edge (a negative depth) can be inside a free sheet's gap. The screened hybrid's depths can be a few tenths of an eV too large, as its gap is mostly wider than G₀W₀'s and lacks spin–orbit coupling. A substrate or a dielectric would narrow the gap, and make donors and acceptors shallower. A carrier spreads over the cell if its mean weight on the outer half of the atoms is over 60% of that on all. A charge that is only such a carrier isn't counted, and a method that doesn't hold a charge has no value for its levels. A defect that is positive at mid-gap acts as a donor, and one that is negative as an acceptor, while a neutral one may still be a deep trap. There two charges are given where a level lies within 0.1 eV, and a neutral defect's spread carrier counts as given up. The screening length is 2π times the in-plane polarisability. One-electron levels are Kohn–Sham eigenvalues above that method's valence band, aligned by the far atoms with no charge correction. They're among the ten bands on either side of the last filled one, less those that spread over the cell. Without spin or spin–orbit coupling each holds two electrons. HSE06's solid reservoirs have r²SCAN+rVV10's cells, which are scaled to its own minimum unless they hold layers, chains or molecules. In a limit that is rich in one of the host's elements, the monolayer sets the other's, and no further compound is considered. A method in which the monolayer is unstable against its elements has no such limits. Heights count from the bent sheet, and nearest atoms are in Å from the defect's middle, with z along the normal. Moments are Hirshfeld's. A small v is a vacancy.", "notes": ["The functionals differ over magnetic metals, and HSE06 suits them least, so formation energies from metallic Cr are less sure, though the levels don't rest on that. In HSE06, r²SCAN+rVV10 and rev-vdW-DF2 that metal has 3.2, 2.4 and 0.7 μB, and a cohesion of 2.8, 3.7 and 4.3 eV an atom.", "Cr_Mo–v_S(+1) has opposed moments in HSE06, which favours them, so it may be a broken-symmetry stand-in for the true spin state. Its largest moment is 2.5 μB there, and 2.1 in r²SCAN+rVV10.", "Cr_Mo–v_S(+1) ended with other moments in rev-vdW-DF2 than it started with.", "Cr_Mo–v_S(0) is counted, in r²SCAN+rVV10 and the runs that start from it, with a net spin of 0 μB.", "Cr_Mo–v_S(0) has another spin within 0.05 eV in HSE06, so its spin is undecided.", "Cr_Mo–v_S(0) ended with other moments in rev-vdW-DF2 than it started with.", "Cr_Mo–v_S(-1) has opposed moments in HSE06, which favours them, so it may be a broken-symmetry stand-in for the true spin state. Its largest moment is 2.4 μB there, and 1.8 in r²SCAN+rVV10.", "In r²SCAN+rVV10 the level to the charge +2 lies well inside the valence band, and isn't listed."], "host_values": {"lattice_constants_Å": {"HSE06": [3.15], "r²SCAN+rVV10": [3.172], "rev-vdW-DF2": [3.17]}, "bonds_in_HSE06_Å": {"Mo–S": [2.39]}, "band_gap_eV": {"HSE06": 2.22, "screened hybrid": 2.75, "r²SCAN+rVV10": 1.77, "rev-vdW-DF2": 1.73, "r²SCAN+rVV10 with spin–orbit coupling": 1.73, "G₀W₀ from r²SCAN, on HSE06's structure": 2.49}, "valence_band_from_the_vacuum_eV": {"HSE06": -6.38, "screened hybrid": -6.66, "r²SCAN+rVV10": -6.16, "rev-vdW-DF2": -6.16, "r²SCAN+rVV10 with spin–orbit coupling": -6.12}, "static_screening_length_in_r²SCAN+rVV10_Å": 42.2, "formation_energy_eV_per_formula_unit": {"HSE06": -2.92, "r²SCAN+rVV10": -2.78, "rev-vdW-DF2": -2.68}}, "formation_energy_when_neutral_eV": {"caution": "Some of these results are doubtful; see the notes after them.", "from bcc Cr, bcc Mo and α-S": {"HSE06": 4.18, "r²SCAN+rVV10": 3.81, "rev-vdW-DF2": 3.51}, "on the two limits": "They are lower bounds, since a guest's own compounds with the host's elements may form first, which can raise them by several eV.", "Mo-rich, with Cr from bcc Cr": {"HSE06": 2.72, "r²SCAN+rVV10": 2.42, "rev-vdW-DF2": 2.17}, "S-rich, with Cr from bcc Cr": {"HSE06": 1.26, "r²SCAN+rVV10": 1.04, "rev-vdW-DF2": 0.83}, "notes_on_the_results": {"caution": ["At the charge 0, r²SCAN+rVV10 has another shape or spin than HSE06, and rev-vdW-DF2 starts from that."]}}, "energy_to_part_it_into_its_two_neutral_defects_eV": {"HSE06": 0.56, "r²SCAN+rVV10": 0.28, "rev-vdW-DF2": 0.09}, "charge_with_the_Fermi_level_at_mid_gap": {"HSE06": "0", "screened hybrid": "0", "r²SCAN+rVV10": "0", "rev-vdW-DF2": "0"}, "charges_stable_within_the_gap": {"HSE06": [1, 0, -1], "screened hybrid": [1, 0, -1]}, "charge_transition_levels": [{"transition": "(+1/0)", "caution": "Some of these results are doubtful; see the notes after them.", "from_the_vacuum_eV": {"HSE06": -6.21, "screened hybrid": -6.24, "r²SCAN+rVV10": -6.23, "rev-vdW-DF2": -6.45, "r²SCAN+rVV10 with spin–orbit coupling": -6.22}, "above_the_valence_band_eV": {"HSE06": 0.17, "screened hybrid": 0.42, "r²SCAN+rVV10": -0.07, "rev-vdW-DF2": -0.29, "r²SCAN+rVV10 with spin–orbit coupling": -0.1}, "below_the_conduction_band_eV": {"HSE06": 2.05, "screened hybrid": 2.33, "r²SCAN+rVV10": 1.83, "rev-vdW-DF2": 2.02, "r²SCAN+rVV10 with spin–orbit coupling": 1.83}, "notes_on_the_results": {"caution": ["At the charge 0, r²SCAN+rVV10 has another shape or spin than HSE06, and rev-vdW-DF2 starts from that."]}}, {"transition": "(0/-1)", "caution": "Some of these results are doubtful; see the notes after them.", "from_the_vacuum_eV": {"HSE06": -5.1, "screened hybrid": -5.13, "r²SCAN+rVV10": -5.11, "rev-vdW-DF2": -5.0, "r²SCAN+rVV10 with spin–orbit coupling": -5.11}, "above_the_valence_band_eV": {"HSE06": 1.28, "screened hybrid": 1.53, "r²SCAN+rVV10": 1.05, "rev-vdW-DF2": 1.16, "r²SCAN+rVV10 with spin–orbit coupling": 1.02}, "below_the_conduction_band_eV": {"HSE06": 0.95, "screened hybrid": 1.22, "r²SCAN+rVV10": 0.72, "rev-vdW-DF2": 0.57, "r²SCAN+rVV10 with spin–orbit coupling": 0.71}, "notes_on_the_results": {"caution": ["At the charge 0, r²SCAN+rVV10 has another shape or spin than HSE06, and rev-vdW-DF2 starts from that."]}}, {"transition": "(-1/-2)", "from_the_vacuum_eV": {"HSE06": -3.78, "screened hybrid": -3.72, "r²SCAN+rVV10": -3.7, "rev-vdW-DF2": -3.6, "r²SCAN+rVV10 with spin–orbit coupling": -3.7}, "above_the_valence_band_eV": {"HSE06": 2.59, "screened hybrid": 2.94, "r²SCAN+rVV10": 2.46, "rev-vdW-DF2": 2.56, "r²SCAN+rVV10 with spin–orbit coupling": 2.42}, "below_the_conduction_band_eV": {"HSE06": -0.37, "screened hybrid": -0.19, "r²SCAN+rVV10": -0.69, "rev-vdW-DF2": -0.83, "r²SCAN+rVV10 with spin–orbit coupling": -0.7}}], "agreement_of_the_methods": "HSE06, r²SCAN+rVV10 and rev-vdW-DF2 agree on the sign of the formation energy from the elements, and span 0.67 eV, or 16% of the largest. HSE06, screened hybrid, r²SCAN+rVV10 and rev-vdW-DF2 agree on its charge at mid-gap. From the vacuum, the 4 functionals' (+1/0) levels span 0.24 eV, or 11% of HSE06's gap. From the vacuum, the 4 functionals' (0/-1) levels span 0.13 eV, or 6% of HSE06's gap. From the vacuum, the 4 functionals' (-1/-2) levels span 0.18 eV, or 8% of HSE06's gap.", "states": [{"charge": 1, "method": "HSE06", "net_spin_μB": 1, "structure": "One Cr lies 0.17 Å along the normal and 0.22 Å sideways from a site of Mo, with 5 S at 2.29 (×3) and 2.33 (×2) Å and 6 Mo at 2.98 (×2), 3.16 (×2) and 3.42 (×2) Å. A site of S is empty, and around it Mo–Mo is 3.22 Å, against 3.15 Å in the perfect sheet. The two sites are 2.39 Å apart.", "largest_moments_μB": ["Cr 2.55", "Mo -0.44", "Mo -0.44", "Mo -0.09", "Mo -0.09", "Mo -0.08", "Mo -0.08"], "Bader_charges_e": ["Cr +1.17"], "one_electron_levels_in_the_gap_eV": {"HSE06": ["0.90: up, empty, 65% on Mo, 29% on S, 6% on Cr", "1.43: up, empty, 51% on Mo, 36% on S, 13% on Cr", "1.74: up, empty, 62% on Mo, 28% on S, 10% on Cr", "1.97: up, empty, 68% on Mo, 30% on S", "0.92: down, empty, 53% on Mo, 39% on S, 8% on Cr", "1.41: down, empty, 69% on Mo, 27% on S", "2.22: down, empty, 60% on Mo, 31% on S, 10% on Cr"], "r²SCAN+rVV10 with spin–orbit coupling": ["0.38: empty", "0.42: empty", "0.94: empty", "0.97: empty", "1.30: empty", "1.40: empty", "1.59: empty", "1.71: empty"]}, "charge_correction_eV": 0.76, "nearest_atoms": ["Cr 0.00 -1.02 -0.22", "S 0.00 0.96 -1.37", "S -1.53 -1.65 1.43", "S 1.53 -1.65 1.43", "S 1.62 -1.76 -1.66", "S -1.63 -1.76 -1.66", "Mo -1.61 1.99 -0.07", "Mo 1.61 1.99 -0.07", "Mo 1.59 -3.54 -0.06", "Mo -1.59 -3.54 -0.06", "S 3.11 1.02 1.50", "S -3.11 1.02 1.50", "S -1.56 3.73 1.54", "S 1.56 3.73 1.53", "Mo 3.15 -0.79 -0.07", "Mo -3.15 -0.79 -0.07"], "next_states_found": [{"higher_by_eV": {"HSE06": 0.08}, "net_spin_μB": 3, "structure": "One Cr lies 0.17 Å along the normal and 0.23 Å sideways from a site of Mo, with 5 S at 2.27, 2.31 (×3) and 2.36 Å and 6 Mo at 2.95, 3.00, 3.11, 3.24, 3.38 and 3.47 Å. A site of S is empty, and around it Mo–Mo is 3.19 Å, against 3.15 Å in the perfect sheet. The two sites are 2.39 Å apart."}, {"higher_by_eV": {"HSE06": 0.38}, "net_spin_μB": 5, "structure": "One Cr lies 0.19 Å along the normal and 0.28 Å sideways from a site of Mo, with 5 S at 2.30 (×2), 2.33 and 2.35 (×2) Å and 6 Mo at 2.94 (×2), 3.21 (×2) and 3.49 (×2) Å. A site of S is empty, and around it Mo–Mo is 3.21 Å, against 3.15 Å in the perfect sheet. The two sites are 2.39 Å apart."}]}, {"charge": 0, "method": "HSE06", "net_spin_μB": 2, "structure": "One Cr lies 0.16 Å along the normal and 0.20 Å sideways from a site of Mo, with 5 S at 2.29 (×3) and 2.32 (×2) Å and 6 Mo at 2.99 (×2), 3.16 (×2) and 3.36 (×2) Å. A site of S is empty, and around it Mo–Mo is 3.15 Å, against 3.15 Å in the perfect sheet. The two sites are 2.39 Å apart.", "largest_moments_μB": ["Cr 2.51", "Mo -0.15", "Mo -0.15", "Mo -0.11", "Mo -0.11", "Mo 0.08", "Mo 0.08"], "Bader_charges_e": ["Cr +1.18"], "one_electron_levels_in_the_gap_eV": {"HSE06": ["0.17: up, filled, 62% on Mo, 34% on S", "1.40: up, empty, 58% on Mo, 33% on S, 9% on Cr", "1.90: up, empty, 63% on Mo, 26% on S, 11% on Cr", "2.07: up, empty, 61% on Mo, 31% on S, 9% on Cr", "0.10: down, filled, 59% on Mo, 36% on S, 5% on Cr", "0.16: down, filled, 66% on Mo, 31% on S", "1.36: down, empty, 58% on Mo, 34% on S, 8% on Cr", "2.00: down, empty, 74% on Mo, 23% on S"], "r²SCAN+rVV10 with spin–orbit coupling": ["0.13: filled", "0.71: empty", "1.16: empty", "1.30: empty", "1.59: empty", "1.73: empty"]}, "nearest_atoms": ["Cr 0.00 -1.01 -0.21", "S 1.52 -1.65 1.42", "S -1.52 -1.65 1.42", "S 0.00 0.92 -1.44", "S 1.61 -1.76 -1.66", "S -1.61 -1.76 -1.66", "Mo -1.58 1.96 -0.09", "Mo 1.58 1.96 -0.09", "Mo 1.59 -3.54 -0.06", "Mo -1.59 -3.54 -0.06", "S 3.08 1.02 1.49", "S -3.08 1.02 1.49", "S -1.54 3.70 1.52", "S 1.54 3.70 1.52", "Mo 3.14 -0.79 -0.07", "Mo -3.15 -0.79 -0.07"], "next_states_found": [{"higher_by_eV": {"HSE06": 0.04}, "net_spin_μB": 0, "structure": "One Cr lies 0.13 Å along the normal and 0.10 Å sideways from a site of Mo, with 5 S at 2.30 (×3) and 2.33 (×2) Å and 6 Mo at 3.07 (×2), 3.14 (×2) and 3.25 (×2) Å. A site of S is empty, and around it Mo–Mo is 3.12 Å, against 3.15 Å in the perfect sheet. The two sites are 2.39 Å apart. Its moments are opposed (a broken-symmetry state), so this isn't a true gap between multiplets."}, {"higher_by_eV": {"HSE06": 0.4}, "net_spin_μB": 4, "structure": "One Cr lies 0.17 Å along the normal and 0.24 Å sideways from a site of Mo, with 5 S at 2.28, 2.31 (×3) and 2.37 Å and 6 Mo at 2.94, 2.98, 3.15, 3.24, 3.40 and 3.46 Å. A site of S is empty, and around it Mo–Mo is 3.22 Å, against 3.15 Å in the perfect sheet. The two sites are 2.39 Å apart."}]}, {"charge": -1, "method": "HSE06", "net_spin_μB": 1, "structure": "One Cr lies 0.14 Å along the normal and 0.11 Å sideways from a site of Mo, with 5 S at 2.29 (×2), 2.31 (×2) and 2.33 Å and 6 Mo at 3.05, 3.07, 3.11, 3.19, 3.23 and 3.26 Å. A site of S is empty, and around it Mo–Mo is 3.09 Å, against 3.15 Å in the perfect sheet. The two sites are 2.39 Å apart.", "largest_moments_μB": ["Cr 2.36", "Mo -0.70", "Mo 0.33", "Mo -0.22", "Mo -0.15", "Mo -0.12", "Mo -0.11"], "Bader_charges_e": ["Cr +1.17"], "one_electron_levels_in_the_gap_eV": {"HSE06": ["0.45: up, filled, 63% on Mo, 31% on S, 6% on Cr", "1.88: up, empty, 53% on Mo, 33% on S, 14% on Cr", "2.13: up, empty, 68% on Mo, 23% on S, 9% on Cr", "0.14: down, filled, 62% on Mo, 34% on S", "0.33: down, filled, 61% on Mo, 32% on S, 7% on Cr", "0.54: down, filled, 54% on Mo, 36% on S, 11% on Cr", "2.16: down, empty, 76% on Mo, 22% on S"], "r²SCAN+rVV10 with spin–orbit coupling": ["0.20 (×2): filled", "0.48: filled", "0.61: filled", "1.41: empty", "1.65: empty"]}, "charge_correction_eV": 0.76, "nearest_atoms": ["Cr -0.02 -0.96 -0.20", "S 1.51 -1.66 1.42", "S -1.49 -1.70 1.43", "S -1.58 -1.79 -1.64", "S 1.59 -1.77 -1.63", "S 0.03 0.89 -1.58", "Mo -1.52 1.89 -0.11", "Mo 1.57 1.89 -0.12", "Mo -1.57 -3.58 -0.05", "S -3.04 0.96 1.48", "Mo 1.59 -3.57 -0.05", "S 3.08 0.98 1.48", "S -1.50 3.63 1.50", "S 1.54 3.63 1.50", "Mo -3.12 -0.85 -0.06", "Mo 3.17 -0.83 -0.07"], "next_states_found": [{"higher_by_eV": {"HSE06": 0.12}, "net_spin_μB": 3, "structure": "One Cr lies 0.15 Å along the normal and 0.20 Å sideways from a site of Mo, with 5 S at 2.30 (×3) and 2.32 (×2) Å and 6 Mo at 2.99 (×2), 3.18 (×2) and 3.37 (×2) Å. A site of S is empty, and around it Mo–Mo is 3.25 Å, against 3.15 Å in the perfect sheet. The two sites are 2.39 Å apart."}]}, {"charge": -2, "method": "HSE06", "net_spin_μB": 2, "structure": "One Cr lies 0.14 Å along the normal and 0.15 Å sideways from a site of Mo, with 5 S at 2.30 (×2) and 2.33 (×3) Å and 6 Mo at 3.03 (×2), 3.17 (×2) and 3.27 (×2) Å. A site of S is empty, and around it Mo–Mo is 3.08 Å, against 3.15 Å in the perfect sheet. The two sites are 2.38 Å apart.", "largest_moments_μB": ["Cr 2.49", "Mo -0.25", "Mo -0.25", "Mo 0.21", "Mo 0.21", "S -0.10", "Mo -0.10"], "Bader_charges_e": ["Cr +1.19"], "one_electron_levels_in_the_gap_eV": {"HSE06": ["0.02: up, filled, 56% on Mo, 41% on S", "0.14: up, filled, 63% on Mo, 28% on S, 9% on Cr", "0.59: up, filled, 62% on Mo, 30% on S, 8% on Cr", "1.16: up, filled, 57% on Mo, 33% on S, 11% on Cr", "0.16: down, filled, 69% on Mo, 27% on S", "0.51: down, filled, 59% on Mo, 34% on S, 7% on Cr", "0.57: down, filled, 59% on Mo, 34% on S, 7% on Cr", "0.97: down, filled, 58% on Mo, 33% on S, 9% on Cr"], "r²SCAN+rVV10 with spin–orbit coupling": ["0.01: filled", "0.06: filled", "0.11: filled", "0.22: filled", "0.47 (×2): filled", "0.74: filled", "0.88: filled", "1.30: filled"]}, "charge_correction_eV": 3.07, "nearest_atoms": ["Cr 0.00 -0.98 -0.20", "S -1.52 -1.66 1.42", "S 1.52 -1.66 1.42", "S 1.61 -1.77 -1.65", "S -1.61 -1.77 -1.65", "S 0.00 0.89 -1.59", "Mo -1.54 1.90 -0.13", "Mo 1.54 1.90 -0.13", "Mo 1.59 -3.56 -0.05", "Mo -1.59 -3.56 -0.05", "S 3.06 0.99 1.47", "S -3.06 0.99 1.47", "S -1.52 3.64 1.49", "S 1.52 3.64 1.49", "Mo 3.17 -0.82 -0.07", "Mo -3.17 -0.82 -0.07"], "next_states_found": [{"higher_by_eV": {"HSE06": 0.3}, "net_spin_μB": 4, "structure": "One Cr lies 0.16 Å along the normal and 0.29 Å sideways from a site of Mo, with 5 S at 2.28, 2.30 (×3) and 2.35 Å and 5 Mo at 2.92, 2.97, 3.11, 3.31 and 3.37 Å. A site of S is empty, and around it Mo–Mo is 3.34 Å, against 3.15 Å in the perfect sheet. The two sites are 2.39 Å apart."}]}], "lowest_neutral_shapes_of_the_search": [{"method": "r²SCAN+rVV10, roughly, in the small cell", "above_the_lowest_eV": 0.0, "net_spin_μB": 0, "structure": "One Cr lies 0.12 Å along the normal and 0.08 Å sideways from a site of Mo, with 5 S at 2.28, 2.30 (×2) and 2.32 (×2) Å and 6 Mo at 3.10 (×2), 3.15 (×2) and 3.23 (×2) Å. A site of S is empty, and around it Mo–Mo is 3.13 Å, against 3.17 Å in the perfect sheet. The two sites are 2.40 Å apart."}, {"method": "r²SCAN+rVV10, roughly, in the small cell", "above_the_lowest_eV": 0.5, "net_spin_μB": 4, "structure": "One Cr lies 0.16 Å along the normal and 0.25 Å sideways from a site of Mo, with 5 S at 2.27, 2.29, 2.31 (×2) and 2.37 Å and 6 Mo at 2.95, 3.00, 3.14, 3.26, 3.41 and 3.49 Å. A site of S is empty, and around it Mo–Mo is 3.24 Å, against 3.17 Å in the perfect sheet. The two sites are 2.40 Å apart."}], "run_times": ["r²SCAN+rVV10 single point in our DFT code (48 atoms): 16 s on 4 vCPUs (AMD EPYC).", "r²SCAN+rVV10 rough relaxations of the search, up to eight in turn, in our DFT code, 20 runs (47 atoms): 33 to 1,099 s each on 4 vCPUs (AMD EPYC, Intel Xeon).", "relaxations with a learned potential, and not DFT (47 atoms): 13 s on one shared H100.", "relaxations with the learned potential PET-MAD, and not DFT (47 atoms): 172 s on 16 vCPUs (AMD EPYC).", "r²SCAN+rVV10 single point in our DFT code, 6 runs (107 to 108 atoms): 25 to 165 s each on 16 vCPUs (AMD EPYC, Intel Xeon).", "r²SCAN+rVV10 relaxation in our DFT code, 13 runs (107 atoms): 36 to 240 s each on 16 vCPUs (AMD EPYC, Intel Xeon).", "HSE06 single point in our DFT code (108 atoms): 13 s on one H200.", "HSE06 relaxation in our DFT code, 12 runs (107 atoms): 12 to 18 s each on one H200.", "HSE06 search for a lower electronic state in our DFT code, 4 runs (107 atoms): 30 to 41 s each on one H200.", "r²SCAN+rVV10 search for a lower electronic state in our DFT code, 4 runs (107 atoms): 191 to 297 s each on 16 vCPUs (AMD EPYC, Intel Xeon).", "screened hybrid single point in our DFT code (108 atoms): 22 s on one H200.", "screened hybrid single point with a search for a lower electronic state in our DFT code, 4 runs (107 atoms): 56 to 81 s each on one H200.", "rev-vdW-DF2 single point in our DFT code (108 atoms): 21 s on 16 vCPUs (AMD EPYC).", "rev-vdW-DF2 relaxation with a search for a lower electronic state in our DFT code, 4 runs (107 atoms): 131 to 376 s each on 16 vCPUs (Intel Xeon).", "r²SCAN+rVV10 spin–orbit single point in our DFT code (108 atoms): 10 s on one H200.", "r²SCAN+rVV10 spin–orbit single point with a search for a lower electronic state in our DFT code, 4 runs (107 atoms): 23 to 27 s each on one H200."]}